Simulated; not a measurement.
{"series": "A molecule breaks one of a surface atom's bonds (the etchant: HF; the proton's relay: MeOH; the atom's end groups: (OH); the atom's bonds to the solid: 3; the kind of bond: an end group's)", "what_changes": "the surface and its site", "about": "These values are gathered from the members' own records, and the series may have further members that aren't given here. A pair of members is compared in the methods that have both. The methods disagree on it if two put it in opposite orders, each by more than any stated margin, and it's otherwise too close to tell if one is within that margin. Signs are counted likewise. A percentage is null where the mean size is within the margin. Agreement between methods doesn't show that they're right.", "quantities": [{"quantity": "the barrier from the lowest earlier minimum on the surface to the saddle, in eV", "methods_and_checks": ["Plane-wave PAW DFT on slabs in the DFT code, with no zero-point terms. A learned potential proposed the structures, r²SCAN+rVV10 converged them, and any other method is a single point on those. Where 17 saddles from the same search were set against experiments, mostly for small molecules on silicon and metals, r²SCAN+rVV10's energy from the gas was off by 0.38 eV on average (70% of their mean size), and too low in 16. Against seven measured activation energies of eliminations from silanes, halodisilanes and germanes in the gas, r²SCAN+rVV10 with zero-point terms was off by 0.18 eV on average (8%), and missed our mark on the changes between like reactions (0.28 eV off, or about 100% of their mean size). On those molecules ωB97M-V (7%) and CCSD(T) (5%) met our marks. The highest step of one atom's removal didn't predict the measured activation energies of eight whole etches of Si and SiO₂, and missed our mark. Three of those, all by halogens or their atoms, had a stage for which no path to a stable product was found, and the other five were off by 0.8 eV on average (about 80%). RPBE has no dispersion term, so can put a state that dispersion binds, as it does a large adsorbed molecule, far too high. The methods' agreement is therefore also counted without it. A value “on a cluster” is a hybrid's on the slab, corrected to the named method on a cluster that is cut from it, and so isn't independent of that hybrid's."], "members": [{"member": "amorphous SiO₂ with 4.1 OH per nm²; site 1; (*O)₃Si(OH); bond to OH", "note": "Its own record lists a doubt.", "r²SCAN+rVV10": 0.88, "CCSD(T) on a cluster": 1.04, "HSE06-D3(BJ)": 1.1, "rev-vdW-DF2": 0.96, "RPBE": 1.35, "ωB97M-V": 0.91}, {"member": "α-cristobalite SiO₂(101) with 4.9 single silanols per nm²; site 1; (*O)₃Si(OH); bond to OH", "r²SCAN+rVV10": 0.9, "CCSD(T) on a cluster": 1.04, "HSE06-D3(BJ)": 1.01, "rev-vdW-DF2": 0.89, "RPBE": 1.07, "ωB97M-V": 0.97}], "agreement": {"margin": 0.03, "all methods but CCSD(T) on a cluster and RPBE": {"on_each_member's_sign": {"agree": 2, "disagree": 0}, "on_each_pair's_order": {"agree": 0, "disagree": 1}}, "all methods": {"on_each_member's_sign": {"agree": 2, "disagree": 0}, "on_each_pair's_order": {"agree": 0, "disagree": 1}}, "HSE06-D3(BJ) against r²SCAN+rVV10": {"on_each_member's_sign": {"agree": 2, "disagree": 0}, "on_each_pair's_order": {"agree": 0, "disagree": 0, "too_close_to_tell": 1}, "mean_difference": 0.165, "mean_absolute_difference_as_percent_of_the_mean_size": 18.5, "mean_absolute_difference_in_changes_between_members_as_percent_of_their_mean_size": null}, "rev-vdW-DF2 against r²SCAN+rVV10": {"on_each_member's_sign": {"agree": 2, "disagree": 0}, "on_each_pair's_order": {"agree": 0, "disagree": 0, "too_close_to_tell": 1}, "mean_difference": 0.035, "mean_absolute_difference_as_percent_of_the_mean_size": 5.1, "mean_absolute_difference_in_changes_between_members_as_percent_of_their_mean_size": null}, "ωB97M-V against r²SCAN+rVV10": {"on_each_member's_sign": {"agree": 2, "disagree": 0}, "on_each_pair's_order": {"agree": 0, "disagree": 0, "too_close_to_tell": 1}, "mean_difference": 0.05, "mean_absolute_difference_as_percent_of_the_mean_size": 5.6, "mean_absolute_difference_in_changes_between_members_as_percent_of_their_mean_size": null}, "CCSD(T) on a cluster against r²SCAN+rVV10": {"on_each_member's_sign": {"agree": 2, "disagree": 0}, "on_each_pair's_order": {"agree": 0, "disagree": 0, "too_close_to_tell": 1}, "mean_difference": 0.15, "mean_absolute_difference_as_percent_of_the_mean_size": 16.9, "mean_absolute_difference_in_changes_between_members_as_percent_of_their_mean_size": null}, "RPBE against r²SCAN+rVV10": {"on_each_member's_sign": {"agree": 2, "disagree": 0}, "on_each_pair's_order": {"agree": 0, "disagree": 0, "too_close_to_tell": 1}, "mean_difference": 0.32, "mean_absolute_difference_as_percent_of_the_mean_size": 36.0, "mean_absolute_difference_in_changes_between_members_as_percent_of_their_mean_size": null}}}, {"quantity": "the largest rise on the whole way from the reactants to the products, any desorption included, in eV", "methods_and_checks": ["Plane-wave PAW DFT on slabs in the DFT code, with no zero-point terms. A learned potential proposed the structures, r²SCAN+rVV10 converged them, and any other method is a single point on those. Where 17 saddles from the same search were set against experiments, mostly for small molecules on silicon and metals, r²SCAN+rVV10's energy from the gas was off by 0.38 eV on average (70% of their mean size), and too low in 16. Against seven measured activation energies of eliminations from silanes, halodisilanes and germanes in the gas, r²SCAN+rVV10 with zero-point terms was off by 0.18 eV on average (8%), and missed our mark on the changes between like reactions (0.28 eV off, or about 100% of their mean size). On those molecules ωB97M-V (7%) and CCSD(T) (5%) met our marks. The highest step of one atom's removal didn't predict the measured activation energies of eight whole etches of Si and SiO₂, and missed our mark. Three of those, all by halogens or their atoms, had a stage for which no path to a stable product was found, and the other five were off by 0.8 eV on average (about 80%). RPBE has no dispersion term, so can put a state that dispersion binds, as it does a large adsorbed molecule, far too high. The methods' agreement is therefore also counted without it. A value “on a cluster” is a hybrid's on the slab, corrected to the named method on a cluster that is cut from it, and so isn't independent of that hybrid's."], "members": [{"member": "amorphous SiO₂ with 4.1 OH per nm²; site 1; (*O)₃Si(OH); bond to OH", "note": "Its own record lists a doubt. It includes the relay's own desorption. In r²SCAN+rVV10 its surface after the step lies 0.20 eV above the lowest product found, so a better way to the gas may need up to that much less.", "r²SCAN+rVV10": 1.44, "CCSD(T) on a cluster": 1.17, "HSE06-D3(BJ)": 1.38, "rev-vdW-DF2": 1.41, "RPBE": 1.35, "ωB97M-V": 1.22}, {"member": "α-cristobalite SiO₂(101) with 4.9 single silanols per nm²; site 1; (*O)₃Si(OH); bond to OH", "note": "It includes the relay's own desorption.", "r²SCAN+rVV10": 1.13, "CCSD(T) on a cluster": 1.04, "HSE06-D3(BJ)": 1.06, "rev-vdW-DF2": 1.04, "RPBE": 1.07, "ωB97M-V": 1.03}], "agreement": {"margin": 0.03, "all methods but CCSD(T) on a cluster and RPBE": {"on_each_member's_sign": {"agree": 2, "disagree": 0}, "on_each_pair's_order": {"agree": 1, "disagree": 0}}, "all methods": {"on_each_member's_sign": {"agree": 2, "disagree": 0}, "on_each_pair's_order": {"agree": 1, "disagree": 0}}, "HSE06-D3(BJ) against r²SCAN+rVV10": {"on_each_member's_sign": {"agree": 2, "disagree": 0}, "on_each_pair's_order": {"agree": 1, "disagree": 0}, "mean_difference": -0.065, "mean_absolute_difference_as_percent_of_the_mean_size": 5.1, "mean_absolute_difference_in_changes_between_members_as_percent_of_their_mean_size": 3.2}, "rev-vdW-DF2 against r²SCAN+rVV10": {"on_each_member's_sign": {"agree": 2, "disagree": 0}, "on_each_pair's_order": {"agree": 1, "disagree": 0}, "mean_difference": -0.06, "mean_absolute_difference_as_percent_of_the_mean_size": 4.7, "mean_absolute_difference_in_changes_between_members_as_percent_of_their_mean_size": 19.4}, "ωB97M-V against r²SCAN+rVV10": {"on_each_member's_sign": {"agree": 2, "disagree": 0}, "on_each_pair's_order": {"agree": 1, "disagree": 0}, "mean_difference": -0.16, "mean_absolute_difference_as_percent_of_the_mean_size": 12.5, "mean_absolute_difference_in_changes_between_members_as_percent_of_their_mean_size": 38.7}, "CCSD(T) on a cluster against r²SCAN+rVV10": {"on_each_member's_sign": {"agree": 2, "disagree": 0}, "on_each_pair's_order": {"agree": 1, "disagree": 0}, "mean_difference": -0.18, "mean_absolute_difference_as_percent_of_the_mean_size": 14.0, "mean_absolute_difference_in_changes_between_members_as_percent_of_their_mean_size": 58.1}, "RPBE against r²SCAN+rVV10": {"on_each_member's_sign": {"agree": 2, "disagree": 0}, "on_each_pair's_order": {"agree": 1, "disagree": 0}, "mean_difference": -0.075, "mean_absolute_difference_as_percent_of_the_mean_size": 5.8, "mean_absolute_difference_in_changes_between_members_as_percent_of_their_mean_size": 9.7}}}, {"quantity": "the saddle's energy from the gas, in eV", "methods_and_checks": ["Plane-wave PAW DFT on slabs in the DFT code, with no zero-point terms. A learned potential proposed the structures, r²SCAN+rVV10 converged them, and any other method is a single point on those. Where 17 saddles from the same search were set against experiments, mostly for small molecules on silicon and metals, r²SCAN+rVV10's energy from the gas was off by 0.38 eV on average (70% of their mean size), and too low in 16. Against seven measured activation energies of eliminations from silanes, halodisilanes and germanes in the gas, r²SCAN+rVV10 with zero-point terms was off by 0.18 eV on average (8%), and missed our mark on the changes between like reactions (0.28 eV off, or about 100% of their mean size). On those molecules ωB97M-V (7%) and CCSD(T) (5%) met our marks. The highest step of one atom's removal didn't predict the measured activation energies of eight whole etches of Si and SiO₂, and missed our mark. Three of those, all by halogens or their atoms, had a stage for which no path to a stable product was found, and the other five were off by 0.8 eV on average (about 80%). RPBE has no dispersion term, so can put a state that dispersion binds, as it does a large adsorbed molecule, far too high. The methods' agreement is therefore also counted without it. A value “on a cluster” is a hybrid's on the slab, corrected to the named method on a cluster that is cut from it, and so isn't independent of that hybrid's."], "members": [{"member": "amorphous SiO₂ with 4.1 OH per nm²; site 1; (*O)₃Si(OH); bond to OH", "note": "Its own record lists a doubt.", "r²SCAN+rVV10": -0.66, "CCSD(T) on a cluster": -0.25, "HSE06-D3(BJ)": -0.32, "rev-vdW-DF2": -0.5, "RPBE": 0.54, "ωB97M-V": -0.42}, {"member": "α-cristobalite SiO₂(101) with 4.9 single silanols per nm²; site 1; (*O)₃Si(OH); bond to OH", "r²SCAN+rVV10": -0.56, "CCSD(T) on a cluster": -0.24, "HSE06-D3(BJ)": -0.35, "rev-vdW-DF2": -0.45, "RPBE": 0.4, "ωB97M-V": -0.36}], "agreement": {"margin": 0.03, "all methods but CCSD(T) on a cluster and RPBE": {"on_each_member's_sign": {"agree": 2, "disagree": 0}, "on_each_pair's_order": {"agree": 0, "disagree": 0, "too_close_to_tell": 1}}, "all methods": {"on_each_member's_sign": {"agree": 0, "disagree": 2}, "on_each_pair's_order": {"agree": 0, "disagree": 1}}, "HSE06-D3(BJ) against r²SCAN+rVV10": {"on_each_member's_sign": {"agree": 2, "disagree": 0}, "on_each_pair's_order": {"agree": 0, "disagree": 0, "too_close_to_tell": 1}, "mean_difference": 0.275, "mean_absolute_difference_as_percent_of_the_mean_size": 45.1, "mean_absolute_difference_in_changes_between_members_as_percent_of_their_mean_size": 130.0}, "rev-vdW-DF2 against r²SCAN+rVV10": {"on_each_member's_sign": {"agree": 2, "disagree": 0}, "on_each_pair's_order": {"agree": 1, "disagree": 0}, "mean_difference": 0.135, "mean_absolute_difference_as_percent_of_the_mean_size": 22.1, "mean_absolute_difference_in_changes_between_members_as_percent_of_their_mean_size": 50.0}, "ωB97M-V against r²SCAN+rVV10": {"on_each_member's_sign": {"agree": 2, "disagree": 0}, "on_each_pair's_order": {"agree": 1, "disagree": 0}, "mean_difference": 0.22, "mean_absolute_difference_as_percent_of_the_mean_size": 36.1, "mean_absolute_difference_in_changes_between_members_as_percent_of_their_mean_size": 40.0}, "CCSD(T) on a cluster against r²SCAN+rVV10": {"on_each_member's_sign": {"agree": 2, "disagree": 0}, "on_each_pair's_order": {"agree": 0, "disagree": 0, "too_close_to_tell": 1}, "mean_difference": 0.365, "mean_absolute_difference_as_percent_of_the_mean_size": 59.8, "mean_absolute_difference_in_changes_between_members_as_percent_of_their_mean_size": 90.0}, "RPBE against r²SCAN+rVV10": {"on_each_member's_sign": {"agree": 0, "disagree": 2}, "on_each_pair's_order": {"agree": 0, "disagree": 1}, "mean_difference": 1.08, "mean_absolute_difference_as_percent_of_the_mean_size": 177.0, "mean_absolute_difference_in_changes_between_members_as_percent_of_their_mean_size": 240.0}}}, {"quantity": "the adsorption energy, in eV", "methods_and_checks": ["Plane-wave PAW DFT on slabs in the DFT code, with no zero-point terms. A learned potential proposed the structures, r²SCAN+rVV10 converged them, and any other method is a single point on those. Where 17 saddles from the same search were set against experiments, mostly for small molecules on silicon and metals, r²SCAN+rVV10's energy from the gas was off by 0.38 eV on average (70% of their mean size), and too low in 16. Against seven measured activation energies of eliminations from silanes, halodisilanes and germanes in the gas, r²SCAN+rVV10 with zero-point terms was off by 0.18 eV on average (8%), and missed our mark on the changes between like reactions (0.28 eV off, or about 100% of their mean size). On those molecules ωB97M-V (7%) and CCSD(T) (5%) met our marks. The highest step of one atom's removal didn't predict the measured activation energies of eight whole etches of Si and SiO₂, and missed our mark. Three of those, all by halogens or their atoms, had a stage for which no path to a stable product was found, and the other five were off by 0.8 eV on average (about 80%). RPBE has no dispersion term, so can put a state that dispersion binds, as it does a large adsorbed molecule, far too high. The methods' agreement is therefore also counted without it. A value “on a cluster” is a hybrid's on the slab, corrected to the named method on a cluster that is cut from it, and so isn't independent of that hybrid's."], "members": [{"member": "amorphous SiO₂ with 4.1 OH per nm²; site 1; (*O)₃Si(OH); bond to OH", "note": "Its own record lists a doubt.", "r²SCAN+rVV10": -1.54, "CCSD(T) on a cluster": -1.29, "HSE06-D3(BJ)": -1.42, "rev-vdW-DF2": -1.47, "RPBE": -0.81, "ωB97M-V": -1.33}, {"member": "α-cristobalite SiO₂(101) with 4.9 single silanols per nm²; site 1; (*O)₃Si(OH); bond to OH", "r²SCAN+rVV10": -1.46, "CCSD(T) on a cluster": -1.28, "HSE06-D3(BJ)": -1.36, "rev-vdW-DF2": -1.33, "RPBE": -0.67, "ωB97M-V": -1.32}], "agreement": {"margin": 0.03, "all methods but CCSD(T) on a cluster and RPBE": {"on_each_member's_sign": {"agree": 2, "disagree": 0}, "on_each_pair's_order": {"agree": 0, "disagree": 0, "too_close_to_tell": 1}}, "all methods": {"on_each_member's_sign": {"agree": 2, "disagree": 0}, "on_each_pair's_order": {"agree": 0, "disagree": 0, "too_close_to_tell": 1}}, "HSE06-D3(BJ) against r²SCAN+rVV10": {"on_each_member's_sign": {"agree": 2, "disagree": 0}, "on_each_pair's_order": {"agree": 1, "disagree": 0}, "mean_difference": 0.11, "mean_absolute_difference_as_percent_of_the_mean_size": 7.3, "mean_absolute_difference_in_changes_between_members_as_percent_of_their_mean_size": 25.0}, "rev-vdW-DF2 against r²SCAN+rVV10": {"on_each_member's_sign": {"agree": 2, "disagree": 0}, "on_each_pair's_order": {"agree": 1, "disagree": 0}, "mean_difference": 0.1, "mean_absolute_difference_as_percent_of_the_mean_size": 6.7, "mean_absolute_difference_in_changes_between_members_as_percent_of_their_mean_size": 75.0}, "ωB97M-V against r²SCAN+rVV10": {"on_each_member's_sign": {"agree": 2, "disagree": 0}, "on_each_pair's_order": {"agree": 0, "disagree": 0, "too_close_to_tell": 1}, "mean_difference": 0.175, "mean_absolute_difference_as_percent_of_the_mean_size": 11.7, "mean_absolute_difference_in_changes_between_members_as_percent_of_their_mean_size": 87.5}, "CCSD(T) on a cluster against r²SCAN+rVV10": {"on_each_member's_sign": {"agree": 2, "disagree": 0}, "on_each_pair's_order": {"agree": 0, "disagree": 0, "too_close_to_tell": 1}, "mean_difference": 0.215, "mean_absolute_difference_as_percent_of_the_mean_size": 14.3, "mean_absolute_difference_in_changes_between_members_as_percent_of_their_mean_size": 87.5}, "RPBE against r²SCAN+rVV10": {"on_each_member's_sign": {"agree": 2, "disagree": 0}, "on_each_pair's_order": {"agree": 1, "disagree": 0}, "mean_difference": 0.76, "mean_absolute_difference_as_percent_of_the_mean_size": 50.7, "mean_absolute_difference_in_changes_between_members_as_percent_of_their_mean_size": 75.0}}}, {"quantity": "the reaction energy, in eV", "methods_and_checks": ["Plane-wave PAW DFT on slabs in the DFT code, with no zero-point terms. A learned potential proposed the structures, r²SCAN+rVV10 converged them, and any other method is a single point on those. Where 17 saddles from the same search were set against experiments, mostly for small molecules on silicon and metals, r²SCAN+rVV10's energy from the gas was off by 0.38 eV on average (70% of their mean size), and too low in 16. Against seven measured activation energies of eliminations from silanes, halodisilanes and germanes in the gas, r²SCAN+rVV10 with zero-point terms was off by 0.18 eV on average (8%), and missed our mark on the changes between like reactions (0.28 eV off, or about 100% of their mean size). On those molecules ωB97M-V (7%) and CCSD(T) (5%) met our marks. The highest step of one atom's removal didn't predict the measured activation energies of eight whole etches of Si and SiO₂, and missed our mark. Three of those, all by halogens or their atoms, had a stage for which no path to a stable product was found, and the other five were off by 0.8 eV on average (about 80%). RPBE has no dispersion term, so can put a state that dispersion binds, as it does a large adsorbed molecule, far too high. The methods' agreement is therefore also counted without it. A value “on a cluster” is a hybrid's on the slab, corrected to the named method on a cluster that is cut from it, and so isn't independent of that hybrid's."], "members": [{"member": "amorphous SiO₂ with 4.1 OH per nm²; site 1; (*O)₃Si(OH); bond to OH", "note": "Its own record lists a doubt. It's to the lowest product found. The path's own is -0.10 eV in r²SCAN+rVV10.", "r²SCAN+rVV10": -0.3, "CCSD(T) on a cluster": -0.31, "HSE06-D3(BJ)": -0.24, "rev-vdW-DF2": -0.25, "RPBE": -0.33, "ωB97M-V": -0.29}, {"member": "α-cristobalite SiO₂(101) with 4.9 single silanols per nm²; site 1; (*O)₃Si(OH); bond to OH", "r²SCAN+rVV10": -0.34, "CCSD(T) on a cluster": -0.33, "HSE06-D3(BJ)": -0.32, "rev-vdW-DF2": -0.3, "RPBE": -0.43, "ωB97M-V": -0.31}], "agreement": {"margin": 0.03, "all methods but CCSD(T) on a cluster and RPBE": {"on_each_member's_sign": {"agree": 2, "disagree": 0}, "on_each_pair's_order": {"agree": 0, "disagree": 0, "too_close_to_tell": 1}}, "all methods": {"on_each_member's_sign": {"agree": 2, "disagree": 0}, "on_each_pair's_order": {"agree": 0, "disagree": 0, "too_close_to_tell": 1}}, "HSE06-D3(BJ) against r²SCAN+rVV10": {"on_each_member's_sign": {"agree": 2, "disagree": 0}, "on_each_pair's_order": {"agree": 1, "disagree": 0}, "mean_difference": 0.04, "mean_absolute_difference_as_percent_of_the_mean_size": 12.5, "mean_absolute_difference_in_changes_between_members_as_percent_of_their_mean_size": 100.0}, "rev-vdW-DF2 against r²SCAN+rVV10": {"on_each_member's_sign": {"agree": 2, "disagree": 0}, "on_each_pair's_order": {"agree": 1, "disagree": 0}, "mean_difference": 0.045, "mean_absolute_difference_as_percent_of_the_mean_size": 14.1, "mean_absolute_difference_in_changes_between_members_as_percent_of_their_mean_size": 25.0}, "ωB97M-V against r²SCAN+rVV10": {"on_each_member's_sign": {"agree": 2, "disagree": 0}, "on_each_pair's_order": {"agree": 0, "disagree": 0, "too_close_to_tell": 1}, "mean_difference": 0.02, "mean_absolute_difference_as_percent_of_the_mean_size": 6.3, "mean_absolute_difference_in_changes_between_members_as_percent_of_their_mean_size": 50.0}, "CCSD(T) on a cluster against r²SCAN+rVV10": {"on_each_member's_sign": {"agree": 2, "disagree": 0}, "on_each_pair's_order": {"agree": 0, "disagree": 0, "too_close_to_tell": 1}, "mean_difference": 0.0, "mean_absolute_difference_as_percent_of_the_mean_size": 3.1, "mean_absolute_difference_in_changes_between_members_as_percent_of_their_mean_size": 50.0}, "RPBE against r²SCAN+rVV10": {"on_each_member's_sign": {"agree": 2, "disagree": 0}, "on_each_pair's_order": {"agree": 1, "disagree": 0}, "mean_difference": -0.06, "mean_absolute_difference_as_percent_of_the_mean_size": 18.8, "mean_absolute_difference_in_changes_between_members_as_percent_of_their_mean_size": 150.0}}}]}